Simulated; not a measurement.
{"formula": "KMnN2", "space_group": "Cmce", "property": "relaxed structure and formation energy", "method": {"name": "r²SCAN", "program": "dft", "known_error": "On magnetic metals in our tests, it missed measured formation enthalpies by 0.08 eV per atom and volumes by 2% on average. Its competing phases and elements may have used any of our builds. Put on one zero, their energies agreed within 0.13 meV per atom in nine of ten, but about one magnetic run in fifty ended in another state."}, "notes": ["A learned potential took the relaxation's first steps, and DFT finished it. No distortion of lower symmetry was looked for, except any that an order of spins or orbitals brings, so the crystal may be unstable against one.", "The hull is built from a list of measured and predicted phases of these elements, in the same method. Most of those were relaxed by a learned potential and then loosely by DFT, which in a few left the potential's cell as it was.", "In our tests the cohesive energies of 22 transition metals missed by 0.4 eV per atom on average, and a compound carries its elements' errors in proportion.", "A label such as N1 counts that element's sites, in the structure's order.", "The formation energy is relative to bcc K, antiferromagnetic δ-Mn (lower in r²SCAN than its usual form) and N₂ molecules.", "r²SCAN can give a metal moments that are too large, or that the real one lacks, and can choose the wrong order."], "caution": "Some of these results are doubtful; see the notes after them.", "structure": {"cell": {"a": 5.649, "b": 11.552, "c": 7.698}, "sites": [["K", "8f", 0, 0.1637, 0.064], ["Mn", "8f", 0, 0.0473, 0.6367], ["N", "8e", 0.25, 0.4121, 0.25], ["N", "8f", 0, 0.1006, 0.419]], "relaxed_in": "r²SCAN", "before_relaxation": {"source": "a guess, made by putting other elements into another crystal's structure, and relaxing or resizing it with learned potentials", "space_group": "Cmce", "cell": {"a": 5.65, "b": 11.451, "c": 7.822}, "sites": [["K", "8f", 0, 0.1597, 0.0626], ["Mn", "8f", 0, 0.0433, 0.6359], ["N", "8e", 0.25, 0.422, 0.25], ["N", "8f", 0, 0.1044, 0.4247]]}}, "values": {"formation_energy_eV_per_atom": -0.373, "energy_above_hull_meV_per_atom": 22, "cohesive_energy_eV_per_atom": 3.79, "band_gap_eV": 0.0, "states_at_fermi_level_per_eV_per_atom": 0.2, "unenhanced_sommerfeld_coefficient_mJ_per_K2_per_mol_of_atoms": 0.46, "density_g_per_cm3": 3.23, "volume_Å3_per_atom": 15.7, "magnetic_order": "antiferromagnetic", "kind_of_order_is_decided_in_this_method": false, "net_moment_μB_per_formula_unit": 0.0, "dimensions_of_bonding": 3, "is_polar": false, "nearest_neighbours_Å": {"Mn–N": 1.72, "K–N": 2.83}, "neighbours": {"K": "10 N (6 at 2.83 to 2.94 and 4 at 3.50 to 3.53 Å) and 5 Mn at 3.35 to 3.55 Å", "Mn": "4 N (2 at 1.72, 1 at 1.76 and 1 at 1.79 Å) and 1 Mn at 2.37 Å [MnN₄ tetrahedron, angles 96 to 113°]", "N1": "2 Mn at 1.72 Å (148° apart) and 6 K (2 at 2.93, 2 at 3.50 and 2 at 3.53 Å)", "N2": "2 Mn at 1.76 and 1.79 Å (84° apart) and 4 K (1 at 2.83, 2 at 2.92 and 1 at 2.94 Å)"}, "shortest_distances_of_other_pairs_Å": {"K–K": 3.6}, "lowest_mixture_of_other_formulas": [{"formula": "K3MnN3", "space_group": "C2/m", "share_of_atoms": 0.438, "formation_energy_eV_per_atom": -0.31, "structure_is_by_analogy": true}, {"formula": "MnN", "space_group": "Fm-3m", "share_of_atoms": 0.375, "formation_energy_eV_per_atom": -0.587, "structure_is_from": "the Materials Project"}, {"formula": "KN2", "space_group": "C2/m", "share_of_atoms": 0.188, "formation_energy_eV_per_atom": -0.21, "structure_is_from": "Alexandria"}], "energy_above_that_mixture_meV_per_atom": 22}, "notes_on_the_results": {"notes": ["The states at the Fermi level are averaged over about 0.1 eV. Its bands overlap so little that this average may be what gives it most of them, so they and the Sommerfeld coefficient are only rough.", "Through its 4 N, Mn shares an edge with 1 Mn, and corners with 2 Mn (Mn–N–Mn 148°). That count leaves out K.", "Another structure of this formula, one from the Materials Project in space group Pbca, lies 36 meV per atom above the crystal.", "The magnetic order is undecided, since the lowest states are too close to rank with confidence.", "It has no gap, as the valence and conduction bands overlap, by at least 0.09 eV.", "Its bands, in r²SCAN, touch or overlap only slightly, and that functional can close a real gap."]}, "run_times": {"relaxation_and_ground_state": ["The learned potential PET-OMat, first guess at the structure, which DFT may not use (16 atoms): 8 s on 4 vCPUs (Intel Xeon).", "r²SCAN single point, 4 runs (16 atoms): from 18 s to 23 s (both of those: 45 k-points, spin-polarised) on 4 vCPUs (Intel Xeon), summing to 83 s.", "r²SCAN single point, 25 runs: from 10 s (16 atoms, 120 k-points, spin-polarised, light settings) to 2.1 min (16 atoms, 480 k-points, spin-polarised) on 16 vCPUs, summing to 12 min.", "r²SCAN relaxation, 9 runs (16 atoms, 160 k-points): from 8 s (6 steps) to 1.9 min (spin-polarised, 9 steps) on 16 vCPUs, summing to 6.4 min.", "r²SCAN single point with band energies, 3 runs (16 atoms, 480 k-points, spin-polarised): from 63 s (bands at 18 k-points) to 1.8 min (bands at 172 k-points) on 16 vCPUs (Intel Xeon), summing to 4.2 min.", "Together these used 6.0 vCPU-hours."]}}